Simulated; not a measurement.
{"formula": "KTbCu2F8", "space_group": "I422", "property": "band gap", "method": {"name": "HSE06, without phonons or spin–orbit coupling", "program": "our DFT code", "known_error": "In our tests on 44 magnetic insulators of 3d metals, HSE06 missed the measured gap, mostly an edge of absorption, by 0.7 eV on average, and was usually too wide."}, "notes": ["Whether the gap is direct is judged in the zone of the magnetic cell, which is twice as large as the crystal's primitive cell and folds its bands.", "Real 4f levels can lie within the gap, and absorb light below it.", "Excitations within a partly filled d shell can absorb light far below this gap.", "The remaining notes are on the crystal's structure and ground state.", "Tb is calculated as trivalent, with its 4f electrons held in the core, so their moment and levels are left out. Its PAW file is pslibrary's, regenerated with an added f projector that was set by agreement with VASP.", "r²SCAN can choose the wrong magnetic order, or give one to a crystal that really has none."], "values": {"band_gap_eV": 5.58, "gap_type": "indirect", "least_direct_gap_eV": 5.64, "sizes_of_the_largest_moments_within_atomic_spheres_μB": {"Cu": 0.81}}, "structure": {"cell": {"a": 5.652, "c": 10.246}, "sites": [["K", "2a", 0, 0, 0], ["Tb", "2b", 0, 0, 0.5], ["Cu", "4d", 0, 0.5, 0.25], ["F", "16k", 0.144, 0.305, 0.6232]], "relaxed_in": "r²SCAN", "starting_structure": "a calculated one, made by putting other elements into a structure from the Materials Project or the Crystallography Open Database and relaxing it with the learned potential PET-OMat"}, "ground_state": {"method": "r²SCAN", "program": "our DFT code", "energy_above_hull_meV_per_atom": 20, "band_gap_eV": 2.44, "magnetic_order_without_4f_moments": "antiferromagnetic"}, "notes_on_the_results": {"notes": ["The remaining notes are on the crystal's structure and ground state.", "Tb's filled 4f level can really lie above the anions' bands, and narrow the gap greatly. Tb₂O₃'s measured optical gap is 3.8 eV (quoted by Gillen et al., arXiv:1208.0503), while in our test HSE06 gave 5.1 with Tb's 4f shell frozen."]}, "run_times": {"this_property": ["Our DFT code, HSE06 single point with band energies (24 atoms, 32 k-points, bands at 1 k-point, spin-polarised): 6.2 min on 16 vCPUs (Intel Xeon)."]}}